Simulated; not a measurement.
{"title": "A matched pair for the selective deposition of Ga₂O₃: GaMe₃, with aniline as the inhibitor, on TiN(100) and on SiO₂", "precursor": "GaMe₃ [trimethylgallium]", "inhibitor": "aniline", "co-reactant": "H₂O [water]", "series": ["Selective deposition: each precursor, after aniline, on two surfaces. The first is bare TiN(100), and the second is amorphous SiO₂ with 4.1 OH per nm²"], "method": "Plane-wave PAW DFT, on periodic slabs. Learned potentials quenched any glass and proposed the poses and paths, and r²SCAN+rVV10 refined the lowest, so it gives the structures, bond lengths and charges. The other functionals' energies are single points on those structures, with hybrids only where the slab has a gap. A lower pose or path may exist, and only a few sorts of first reaction were searched. On a layer those were up to three sorts at what is left of the surface, and one attack on the inhibitor.", "known_errors": "Such calculations failed our test of whether they predict a measured selectivity. A kinetic rule, which we fixed beforehand, turned their energies into a call of growth on one surface, on the other, or with no selectivity. It was right for 22 of 50 published cases (44%), where always saying “no selectivity” is right for 25. Of the 25 selective cases it got 6 and had 3 backwards, and it called 9 of the other 25 selective. Where all the functionals agreed it was right for 19 of 38. On 24 further cases it got 11, as does that same guess. This tests the slabs, the energies and that rule together, and says nothing of any one energy's accuracy. The simpler comparisons of rates that are given here weren't tested themselves, and neither they nor the methods' agreement should be read as a forecast of whether or where a film grows. Each surface is one small, ideal patch, which is taken to stay as it is. A rate is that of the most reactive site that was found, however scarce, so a face with few such sites can seem as reactive as one with many. Steps, grain boundaries, dirt, later reactions, the precursor's decomposition in the gas and the growth of nuclei are left out, so a ratio of first steps' rates isn't a film's selectivity. This method's transition states missed our check against measurements: r²SCAN+rVV10 put 18 of 19, mostly of small molecules on silicon and metals, lower against the gas than experiments do, and was off by 0.38 eV on average (76% of their mean size, or 3.7 decades in a rate at 250 °C), and rev-vdW-DF2 by 0.30 eV (59%). A second check judged r²SCAN+rVV10's mean errors by pass marks that we fixed beforehand. Its measurements are mostly of small molecules, and its desorptions mostly of weakly bound ones, near 200 K. The 55 free-energy barriers to desorption from metals were 22% off, mostly too high, which passes, but is no better than guessing one value for all (rev-vdW-DF2 was 30% off, mostly too low, and misses). Without Au and Ag r²SCAN+rVV10's error is 32%, which would miss. The 31 on bare oxides and graphite were 18% off, which passes (rev-vdW-DF2 was 29% off, and misses). The 20 prefactors of desorption were 1.5 decades off, mostly too high, which only just passes, but is no better than guessing one value for all. The 16 free-energy barriers to a first reaction on metals were 26% off, mostly too low, which misses (rev-vdW-DF2 was 26% off, mostly too low, and misses). The 14 free-energy barriers to a layer's decomposition on metals were 51% off, mostly too high, which misses, and is no better than guessing one value for all (rev-vdW-DF2 was 50% off, and misses). The worst was four times too high, in a perfect layer that left its fragments no free site, and 3 more layers gave no value. The 10 chances that a precursor reacts at a collision were 4.2 decades off, too high in 8, which misses, and is no better than guessing one value for all (rev-vdW-DF2 was 4.0 decades off, too high in 8, and misses). About half of those references are our estimates from the dose that saturates a face, whereas the calculation is for its best site. The 12 chances that H₂ or CH₄ reacts at a collision with a metal were 1.6 decades off, too high in 12, which passes (rev-vdW-DF2 was 1.0 decades off, too high in 10, and passes). The 43 full layers' densities were 27% off, which misses. On metals the outcome was right for 42 of 43 molecules that react on heating, and 18 of 27 that leave whole, which misses. Another 5 of its slowest cases hadn't ended. No rate was checked for a precursor of Mo, Ru or Hf, on a native oxide, or for any precursor on a layer. The SiO₂ slab isn't in its lowest form. The values here count from the slab as it was prepared, unless they say otherwise.", "definitions": "Energies are electronic ones, in eV, with no zero-point term. A binding energy, a top and a reaction energy count from the surface and the molecule apart, and are negative where they lie lower. A reaction's top is its highest saddle, or what stands in for one, and its products may lie higher still. Its barrier is that top above the whole molecule's bound state, as it's given. No barrier was searched between that state and the gas or a path's start, so the desorption barrier is taken as the binding's size. A reaction's values are those of the site where its path was followed, and its product may lie lower at another. A table of the fastest reaction's rates takes each method's own fastest at each temperature. But on a layer each reaction's way in from the gas was followed too, and gives the top where it's the harder step. A layer's loss counts from the intact layer, with any co-reactant apart. It's that of one of the better-held molecules, so a weaker one may go sooner, and the last ones later. A method that has no value for it is given r²SCAN+rVV10's in the fates. Those and the uptakes are a freshly dosed layer's, before any co-reactant. A star marks what is bound to the surface, and ·H a molecule or ligand that has taken up a hydrogen.", "rates": {"about": "Rates are by transition-state theory, from each named method's energies on r²SCAN+rVV10's structures, with a value for each temperature. The spread is the range of the methods' logarithms. rev-vdW-DF2 and optB88-vdW are close kin, so their agreement shows little. Gases are ideal, with their translation, rigid rotation, symmetry number and spin. Calculated vibrations are r²SCAN+rVV10's harmonic ones, of the whole molecule and of the surface's light atoms that it engages. A small imaginary one counts as real, and any under 50 cm⁻¹ is raised to that. Estimated vibrations come from a rule of ours, which turns a gas's rigid motions into soft vibrations and is fitted to calculated ones, so their prefactors are only typical ones. On 919 calculated states, most of them outside that fit, it misses the free energy's thermal part by 12% on average (about 13-fold in a rate at 280 °C), and by far more with bulky ligands, so it's shifted to match a like calculated state where there is one. For a bulky precursor that is bonded or reacting on an insulator's layer, that shift instead comes from fits of ours to how tightly its structure is held, made on about 4,000 calculated states. With each face left out in turn, they miss those states' thermal part by 5% on average (about threefold in a rate at 250 °C). They're less sure in the most crowded states, and at a top that is no saddle. On a conductor's layer the same fits are used, and are less sure, since they were made on insulators. They're corrected there by half of their mean miss on the clean face, for that precursor or else for others. Every site is taken to cover 0.2 nm², to match the calculated one, to ignore its neighbours and to trap each molecule that strikes it while it's empty. Desorption follows from that by detailed balance. “At once” marks a constant over kT/h, about 10¹³ s⁻¹, where this theory fails and no spread is given. A reaction's rate is how fast an unreacted site is converted for good, if that were its only reaction. A product can fall back until its by-product leaves, or until a further step uses it up, which is assumed to take a second. Only the time that a site spends unreacted is counted, so a rate can exceed that step's. A layer's group that leaves as a molecule counts as lost only once it's in the gas. An H atom that splits off an arriving molecule on a metal is assumed not to return. The rate includes the wait for a molecule, so it can't exceed the collisions, and methods that all reach that limit may still differ on the barrier. Tunnelling, other conformers and a weakly bound molecule's free gliding are left out, so the spread isn't the whole error. These are single steps on an ideal face, and not rates of growth.", "celsius": [150, 250, 350], "pressures_Pa": {"precursor": 10, "inhibitor": 100, "co-reactant": 100}}, "surfaces": {"TiN(100)": {"is": "bare TiN(100)", "work_function_eV": {"r²SCAN+rVV10": 2.79}}, "SiO₂": {"is": "amorphous SiO₂ with 4.1 OH per nm²", "note": "This is one patch of 1.5 nm² of one glass, whose sites differ from each other and from other patches'. It has strained small rings, and hollows about 5 Å deep.", "slab's_band_edges_from_the_vacuum_eV": {"r²SCAN+rVV10": {"highest_filled": -8.15, "lowest_empty": -1.93}, "HSE06-D3(BJ)": {"highest_filled": -9.09, "lowest_empty": -1.75}}}}, "precursor_on_the_clean_surfaces": {"TiN(100)": {"cell": "1.16 nm², 104 atoms before the gas, 3×3 k-points and 510 eV", "whole_molecule": {"held_by": "1 bond between its Ga and the face's N and 1 bond between its C and the face's Ti", "shortest_distances_Å": {"its Ga to the face's N": 2.07, "its C to the face's Ti": 2.66}, "its_most_stretched_bond": "Ga–C, by 3%", "bader_charge_of_the_bound_molecule_e": -0.15, "binding_energy_eV": {"r²SCAN+rVV10": -1.57, "rev-vdW-DF2": -1.22, "optB88-vdW": -1.33, "spread": "0.35 eV (22%)"}, "vibrations": "calculated", "desorption": {"log10_prefactor_per_second_at_250_C": 18.9, "log10_rate_constant_per_second": {"r²SCAN+rVV10": [1.3, 7.0], "rev-vdW-DF2": [5.6, 8.2, 9.9], "optB88-vdW": [4.2, 7.1, 8.9]}}}, "fastest_reaction_by_r²SCAN+rVV10_at_250_C": {"equation": "GaMe₃ → C₃H₈Ga* + H*, by C–H scission, on the face's metal atoms", "doubts": ["Some of these results are doubtful; see the notes after them."], "sort": "scission of one of its C–H bonds on the face's metal atoms", "lengths_at_its_top_Å": {"C–H, parting": 1.76}, "bader_charge_of_the_gas's_atoms_at_its_end_e": -1.04, "reaction_energy_eV": {"r²SCAN+rVV10": -0.57, "rev-vdW-DF2": -0.05, "optB88-vdW": -0.27, "spread": "0.52 eV (91%)"}, "vibrations": "calculated", "log10_prefactor_per_second_at_250_C": 12.8, "notes_on_the_results": {"doubts": ["By r²SCAN+rVV10 at 250 °C its H could return within a second, so its rate holds only if that H is carried off."]}}, "other_reactions": [{"equation": "GaMe₃ → C₃H₈Ga* + H*, by C–H scission, with the H going to the face's N", "r²SCAN+rVV10": {"reaction_energy_eV": -0.26}, "notes_on_the_results": {"doubts": ["At 250 °C its product mostly falls back."]}}, {"equation": "GaMe₃ → GaMe₂* + Me*", "doubts": ["Some of these results are doubtful; see the notes after them."], "r²SCAN+rVV10": {"reaction_energy_eV": -0.92}, "notes_on_the_results": {"doubts": ["At 250 °C its product mostly falls back.", "Its saddle is very loose, or another motion's."]}}]}, "SiO₂": {"cell": "1.45 nm², 101 atoms before the gas, 1×1 k-points and 540 eV", "whole_molecule": {"held_by": "1 bond between its Ga and the face's O", "shortest_distances_Å": {"its Ga to the face's O": 2.28}, "bader_charge_of_the_bound_molecule_e": 0.02, "binding_energy_eV": {"r²SCAN+rVV10": -0.8, "rev-vdW-DF2": -0.57, "optB88-vdW": -0.76, "HSE06-D3(BJ)": -0.73, "ωB97M-V": -0.8, "spread": "0.23 eV (29%)"}, "vibrations": "calculated", "desorption": {"log10_prefactor_per_second_at_250_C": 17.9, "log10_rate_constant_per_second": {"r²SCAN+rVV10": [9.7, 11.3, 12.3], "rev-vdW-DF2": [12.5, "at once", "at once"], "optB88-vdW": [10.2, 11.7, 12.7], "HSE06-D3(BJ)": [10.6, 12.0, 12.9], "ωB97M-V": [9.8, 11.4, 12.4], "spread": [2.8, null, null]}}}, "fastest_reaction_by_r²SCAN+rVV10_at_250_C": {"equation": "O–H* + GaMe₃ → O–GaMe₂* + CH₄", "sort": "exchange of its Me with the face's O–H", "lengths_at_its_top_Å": {"O–H, parting": 1.23, "Ga–C, parting": 2.15, "H–C, forming": 1.41, "Ga–O, forming": 3.04}, "reaction_energy_with_the_by_product_in_the_gas_eV": {"r²SCAN+rVV10": -1.68, "rev-vdW-DF2": -1.6, "optB88-vdW": -1.73, "HSE06-D3(BJ)": -1.64, "ωB97M-V": -1.62, "spread": "0.13 eV (8%)"}, "desorption_barrier_of_the_by_product_eV": {"r²SCAN+rVV10": 0.11, "rev-vdW-DF2": 0.07, "optB88-vdW": 0.12, "HSE06-D3(BJ)": 0.09, "ωB97M-V": 0.11, "spread": "0.05 eV (45%)"}, "vibrations": "calculated", "log10_prefactor_per_second_at_250_C": 12.7}}}, "inhibitor_on_the_clean_surfaces": {"TiN(100)": {"cell": "1.16 nm², 104 atoms before the gas, 3×3 k-points and 510 eV", "whole_molecule": {"held_by": "1 bond between its N and the face's Ti", "shortest_distances_Å": {"its N to the face's Ti": 2.37}, "bader_charge_of_the_bound_molecule_e": -0.05, "binding_energy_eV": {"r²SCAN+rVV10": -1.35, "rev-vdW-DF2": -1.16, "optB88-vdW": -1.31, "spread": "0.19 eV (14%)"}, "vibrations": "calculated", "desorption": {"log10_prefactor_per_second_at_250_C": 17.6, "log10_rate_constant_per_second": {"r²SCAN+rVV10": [2.8, 5.7, 7.6], "rev-vdW-DF2": [5.0, 7.5, 9.1], "optB88-vdW": [3.2, 6.0, 7.9], "spread": [2.2, 1.8, 1.5]}}}, "fastest_reaction_by_r²SCAN+rVV10_at_250_C": {"equation": "aniline → NHPh* + H*, by N–H scission, with the H going to the face's N", "doubts": ["Some of these results are doubtful; see the notes after them."], "sort": "scission of its N–H bond at the face's N", "lengths_at_its_top_Å": {"N–H, parting": 1.37, "H–N, forming": 1.25}, "bader_charge_of_the_gas's_atoms_at_its_end_e": -0.31, "reaction_energy_eV": {"r²SCAN+rVV10": -0.71, "rev-vdW-DF2": -0.42, "optB88-vdW": -0.57, "spread": "0.29 eV (41%)"}, "vibrations": "calculated and estimated", "log10_prefactor_per_second_at_250_C": 12.7, "notes_on_the_results": {"doubts": ["By r²SCAN+rVV10 at 250 °C its H could return within a second, so its rate holds only if that H is carried off."]}}, "other_reactions": [{"equation": "aniline → C₆H₆N* + H*, by C–H scission, on the face's metal atoms", "doubts": ["Some of these results are doubtful; see the notes after them."], "r²SCAN+rVV10": {"reaction_energy_eV": -0.55}, "notes_on_the_results": {"doubts": ["Its reaction energy is that of a lower form of the product, to which no way was calculated."]}}, {"equation": "aniline → C₆H₆N* + H*, by C–H scission, with the H going to the face's N", "r²SCAN+rVV10": {"reaction_energy_eV": -0.03}, "notes_on_the_results": {"doubts": ["At 250 °C its product mostly falls back."]}}]}, "SiO₂": {"cell": "1.45 nm², 101 atoms before the gas, 1×1 k-points and 540 eV", "whole_molecule": {"held_by": "1 hydrogen bond between its N and the face's H", "shortest_distances_Å": {"its N to the face's H": 1.73}, "bader_charge_of_the_bound_molecule_e": 0.11, "binding_energy_eV": {"r²SCAN+rVV10": -1.13, "rev-vdW-DF2": -1.03, "optB88-vdW": -1.3, "HSE06-D3(BJ)": -1.16, "ωB97M-V": -1.17, "spread": "0.27 eV (24%)"}, "vibrations": "calculated", "desorption": {"log10_prefactor_per_second_at_250_C": 17.4, "log10_rate_constant_per_second": {"r²SCAN+rVV10": [7.5, 9.0], "rev-vdW-DF2": [6.3, 8.5, 9.9], "optB88-vdW": [5.8, 7.7], "HSE06-D3(BJ)": [7.2, 8.8], "ωB97M-V": [7.1, 8.7]}}}, "fastest_reaction_by_r²SCAN+rVV10_at_250_C": {"equation": "OH* + aniline → NHPh* + H₂O", "doubts": ["Some of these results are doubtful; see the notes after them."], "sort": "condensation of its N–H with the face's O–H group", "lengths_at_its_top_Å": {"N–H, parting": 1.34, "O–H, parting": 1.34, "Si–N, forming": 1.85, "H–O, forming": 1.18}, "desorption_barrier_of_the_by_product_eV": {"r²SCAN+rVV10": 0.5, "rev-vdW-DF2": 0.38, "optB88-vdW": 0.46, "HSE06-D3(BJ)": 0.39, "ωB97M-V": 0.47, "spread": "0.12 eV (24%)"}, "vibrations": "calculated", "log10_prefactor_per_second_at_250_C": 11.8, "notes_on_the_results": {"doubts": ["An approximate top stands in for its transition state, so its rate is rough.", "Its top is a saddle that a separate search of ours found, and wasn't converged again here."]}}, "other_reactions": [{"equation": "aniline → NHPh* + H*, by N–H scission, opening one of the face's Si–O bonds", "r²SCAN+rVV10": {"reaction_energy_eV": -0.46}, "notes_on_the_results": {"doubts": ["At 250 °C its product mostly falls back."]}}]}}, "inhibitor_layers": {"TiN(100)": {"form": "a layer of C₆H₆N from aniline, held by N–Ti bonds (aniline → C₆H₆N* + ½ H₂)", "doubts": ["Some of these results are doubtful; see the notes after them."], "molecules_in_the_cell": 8, "height_Å": 6.5, "bonds_to_the_face": {"N–Ti": {"for_each_molecule": 1.0, "mean_Å": 1.97}}, "share_of_the_face_hidden_from_above": 0.92, "widest_opening_from_above_Å": 0.9, "widest_opening_with_one_missing_Å": 2.0, "energy_of_adding_the_first_eV": {"r²SCAN+rVV10": -1.27, "rev-vdW-DF2": -0.99, "optB88-vdW": -1.19, "spread": "0.28 eV (22%)"}, "loss_by_H₂O": {"equation": "C₆H₆N* + H₂O → aniline + OH*", "note": "In r²SCAN+rVV10 its top is crossed far faster than this, and the rate is set by the escape of what leaves.", "reaction_energy_with_the_by_product_adsorbed_eV": {"r²SCAN+rVV10": -1.43, "rev-vdW-DF2": -1.23, "optB88-vdW": -1.3, "spread": "0.20 eV (14%)"}, "reaction_energy_with_the_by_product_in_the_gas_eV": {"r²SCAN+rVV10": 0.3, "rev-vdW-DF2": 0.34, "optB88-vdW": 0.52, "spread": "0.22 eV (73%)"}, "the_same_with_the_product_settled_to_a_lower_form_which_the_rates_do_not_use_eV": {"r²SCAN+rVV10": 0.02, "rev-vdW-DF2": 0.1, "optB88-vdW": 0.26, "spread": "0.24 eV"}, "vibrations": "calculated"}, "notes_on_the_results": {"doubts": ["The program warned of the cell with 4 molecules (density in vacuum).", "The program warned of the cell with 5 molecules (density in vacuum).", "The program warned of the cell with 6 molecules (density in vacuum).", "The program warned of the cell with 7 molecules (density in vacuum).", "The program warned of the cell with 8 molecules (density in vacuum).", "The program warned of the cell with 9 molecules (density in vacuum).", "The program warned of the layer with a hole (density in vacuum)."]}}, "SiO₂": {"form": "a layer of C₆H₆N from aniline, held by N–Si bonds, in place of some of the face's OH (aniline + OH* → C₆H₆N* + H₂O)", "molecules_in_the_cell": 5, "molecules_per_nm2": 3.4, "bonds_to_the_face": {"N–Si": {"mean_Å": 1.7}}, "hydrogen_bonds": {"the face's O–H to its N": {"for_each_molecule": 0.2, "mean_Å": 1.78}, "its N–H to the face's O": {"for_each_molecule": 0.2, "mean_Å": 2.17}}, "share_of_the_face_hidden_from_above": 0.81, "widest_opening_from_above_Å": 3.2, "widest_opening_with_one_missing_Å": 4.3, "energy_of_adding_the_first_eV": {"r²SCAN+rVV10": 0.11, "rev-vdW-DF2": 0.12, "optB88-vdW": -0.07, "HSE06-D3(BJ)": -0.05, "ωB97M-V": 0.0, "spread": "0.19 eV (173%)"}, "notes_on_the_results": {"doubts": ["By r²SCAN+rVV10 this form wouldn't be taken up in 100 s at 100 Pa and then stay for a second, between 100 and 300 °C, so the layer may not form.", "At 200 °C, with the inhibitor at 100 Pa and what it gives off at 0.1 Pa, this layer's free energy is about 0.4 eV a cell above that of a layer of 1 molecule, by r²SCAN+rVV10 and a lone molecule's thermal terms. So it would fill only with more of the inhibitor, or less of that gas."]}}}, "precursor_on_a_full_layer": {"TiN(100)": {"cell": "1.78 nm², with 264 atoms in the slab and its layer, 2×2 k-points and a cutoff of 510 eV", "not_searched": ["The clean face's reaction GaMe₃ → C₃H₈Ga* + H*, by C–H scission, with the H going to the face's N wasn't searched here."], "whole_molecule": {"held_by": "no bond or hydrogen bond, going by distances", "shortest_distances_Å": {"its Ga to an inhibitor's C": 2.86}, "height_of_its_Ga_above_the_undisturbed_layer's_highest_heavy_atom_Å": 2.3, "bader_charge_of_the_bound_molecule_e": -0.03, "binding_energy_eV": {"r²SCAN+rVV10": -0.5, "rev-vdW-DF2": -0.38, "optB88-vdW": -0.55, "spread": "0.17 eV (34%)"}, "vibrations": "estimated", "desorption": {"log10_prefactor_per_second_at_250_C": 16.1, "log10_rate_constant_per_second": {"r²SCAN+rVV10": [11.5, 12.4, 13.0], "rev-vdW-DF2": [12.9, "at once", "at once"], "optB88-vdW": [10.9, 11.9, 12.6], "spread": [2.0, null, null]}}}}, "SiO₂": "It wasn't calculated, since this layer isn't shown to stay at any of these temperatures, by any of the methods."}, "precursor_on_a_layer_with_one_molecule_missing": {"TiN(100)": {"cell": "1.78 nm², with 251 atoms in the slab and its layer, 2×2 k-points and a cutoff of 510 eV", "not_searched": ["The clean face's reaction GaMe₃ → C₃H₈Ga* + H*, by C–H scission, with the H going to the face's N wasn't searched here.", "The products of scission of one of its C–H bonds on the face's metal atoms didn't keep their bonds as DFT relaxed them."], "whole_molecule": {"held_by": "no bond or hydrogen bond, going by distances", "shortest_distances_Å": {"its C to the face's Ti": 2.76}, "height_of_its_Ga_above_the_undisturbed_layer's_highest_heavy_atom_Å": -1.7, "bader_charge_of_the_bound_molecule_e": -0.03, "binding_energy_eV": {"r²SCAN+rVV10": -0.82, "rev-vdW-DF2": -0.67, "optB88-vdW": -0.91, "spread": "0.24 eV (29%)"}, "vibrations": "estimated", "desorption": {"log10_prefactor_per_second_at_250_C": 16.1, "log10_rate_constant_per_second": {"r²SCAN+rVV10": [7.7, 9.3, 10.4], "rev-vdW-DF2": [9.4, 10.7, 11.6], "optB88-vdW": [6.6, 8.4, 9.6], "spread": [2.8, 2.3, 2.0]}}}, "fastest_reaction_by_r²SCAN+rVV10_at_250_C": {"equation": "[C₆H₆N]* + GaMe₃ → Me* + [C₆H₆N]GaMe₂, where the inhibitor's group is in square brackets", "doubts": ["Some of these results are doubtful; see the notes after them."], "sort": "an attack at the N that anchors the inhibitor, with a ligand going to the face's Ti", "lengths_at_its_top_Å": {"Ga–C, parting": 2.41, "Ga–N, forming": 2.01, "C–Ti, forming": 2.2}, "reaction_energy_with_the_by_product_in_the_gas_eV": {"r²SCAN+rVV10": 0.93, "rev-vdW-DF2": 0.84, "optB88-vdW": 0.98, "spread": "0.14 eV (15%)"}, "vibrations": "estimated", "log10_prefactor_per_second_at_250_C": 8.3, "notes_on_the_results": {"doubts": ["The surface without what leaves was built afresh from the undisturbed layer, which gave a lower form than the search's own. No path to that form was searched.", "In that form its ligand is on a like atom near the one that its path reached."]}}}, "SiO₂": "It wasn't calculated, since this layer isn't shown to stay at any of these temperatures, by any of the methods."}, "comparison": {"about": "These are calculated steps on ideal slabs, and no forecast of whether or where a film grows, even where the methods agree. A rule that we built on such steps called 22 of 50 published cases of selective deposition rightly (44%), where always saying “no selectivity” gets 25. What follows comes from the same states as the rates above. The precursor's uptake is how often an empty site gains it for at least a second. Where the bound molecule stays that long, every collision is assumed to count, less any that a calculated saddle before that state turns back. Otherwise it's the collisions times the chance of its likeliest reaction that leaves its central atom there. It has a range where a product can fall back or carry that atom off, or where the whole molecule, if it ignored its neighbours, would fill most sites but leaves within a second, as the further step that uses that state up takes a second or no time. Where r²SCAN+rVV10 has a by-product leave within that second, its calculated exit is the further step, and gives no range. By our own criterion the inhibitor stays where a lone molecule takes the layer's form within 100 s at 100 Pa, and then can't return to the gas within a second. A form that loses an H to a metal, or an acidic one to a bare metallic nitride's N or a metal's adsorbed O (whose hop to the metal is assumed), stays instead unless it's over 0.2 eV uphill in free energy, with that H adsorbed or gone as H₂ at 0.1 Pa, and always where we lack the H's energy. The layer is then taken to be complete, unless heat removes one of its molecules, or takes one over the top of a scission on a metal (other than a β hydrogen's), within a second, which may only thin it, and the precursor then has no rate. Nor has it where a form that wouldn't last crosses such a top, or loses one of two fragments other than H, sooner than it returns to the gas. Otherwise, where no form stays the surface is taken to be clean, though a few molecules may still break there, and where only another form does, whose layer wasn't calculated, the precursor has no rate. A layer is full by our own cut-off on what a further molecule gains, and a missing molecule's site is as it was before the inhibitor came. Further bonds, cross-links and reactions of a molecule's leftover ligands are left out, and only a few sorts of loss were searched. A form that has given off a by-product is assumed not to return, though on a hydroxylated oxide it might, by taking a neighbouring OH's proton.", "the_inhibitor's_fate": {"TiN(100)": {"note": "These leave out its decomposition, which has no calculated rate.", "r²SCAN+rVV10": ["stays unless it decomposes", "stays unless it decomposes", "stays unless it decomposes"], "rev-vdW-DF2": ["stays unless it decomposes", "stays unless it decomposes", "stays unless it decomposes"], "optB88-vdW": ["stays unless it decomposes", "stays unless it decomposes", "stays unless it decomposes"]}, "SiO₂": {"r²SCAN+rVV10": ["reacts too slowly to stay", "reacts too slowly to stay", "reacts too slowly to stay"], "rev-vdW-DF2": ["reacts too slowly to stay", "reacts too slowly to stay", "reacts too slowly to stay"], "optB88-vdW": ["reacts too slowly to stay", "reacts too slowly to stay", "reacts too slowly to stay"], "HSE06-D3(BJ)": ["reacts too slowly to stay", "reacts too slowly to stay", "reacts too slowly to stay"], "ωB97M-V": ["reacts too slowly to stay", "reacts too slowly to stay", "reacts too slowly to stay"]}}, "log10_of_the_precursor's_uptake_on_TiN(100)_over_that_on_SiO₂": {"without the inhibitor": {"r²SCAN+rVV10": ["-7.8 to 0.4", "-7.2 to -2.6", "-6.2 to -2.3"], "rev-vdW-DF2": ["-11.6 to -5.6", "-9.6 to -4.7", "-8.2 to -4.0"], "optB88-vdW": ["-10.4 to 0.1", "-9.8 to -5.0", "-8.4 to -4.3"], "spread": [6.0, 2.6, 2.2]}}, "at_250_C": {"without the inhibitor": "By r²SCAN+rVV10, on TiN(100) the precursor is taken up by reacting (GaMe₃ → C₃H₈Ga* + H*, by C–H scission, on the face's metal atoms), at about 10^-4 s⁻¹, or at about 10^1 s⁻¹ if the product of another path (GaMe₃ → C₃H₈Ga* + H*, by C–H scission, with the H going to the face's N), which can fall back, is used up at once. On TiN(100) that holds only if the H that it loses doesn't return. On SiO₂ the precursor is taken up by reacting (O–H* + GaMe₃ → O–GaMe₂* + CH₄), at about 10^3 s⁻¹. Its calculated uptake is at least tenfold faster on SiO₂ by all 3 methods."}}, "run_times": {"about": "Measured hours of all the calculations that this pair draws on, most of which other records share. A card is a GPU.", "programs": ["dft", "dft", "PET-MAD-S 1.6.0", "simple-dftd3 1.7"], "r²SCAN+rVV10": {"core_hours": 1409.38}, "rev-vdW-DF2": {"core_hours": 197.04}, "optB88-vdW": {"core_hours": 226.81}, "HSE06-D3(BJ)": {"core_hours": 9.8, "card_hours": 0.09}, "ωB97M-V": {"core_hours": 51.88, "card_hours": 0.16}, "searches, and other runs": {"core_hours": 775.23, "card_hours": 0.25}}}